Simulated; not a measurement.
{"formula": "BiB3O6", "space_group": "P2_1/c", "property": "point defect", "of": {"defect": "B vacancy", "site": ["B", "4e", 0.319, 0.6614, 0.7941]}, "method": {"name": "HSE06 supercell at one k-point, with the atoms held where r²SCAN left them after a search in PBEsol, and corrected for its size", "program": "VASP 6.6.1, with our DFT code for the band gap and the permittivities, and pydefect 0.10.1 for the correction"}, "notes": ["At a charge of −1 or above, the vacancy's holes can bond the anions around it in many ways. So further starting structures brought those anions together, or moved one towards the empty site. The most promising new structures, if any, were also relaxed in r²SCAN, and count where it finds them clearly lower. A still lower one isn't ruled out.", "Only the nearest neighbours are listed, so longer bonds may be left out.", "In such a compound of Bi, HSE06's gap may be too wide as well as too narrow, and the levels' depths err with it.", "The remaining notes are on the crystal's structure and ground state.", "With spin–orbit coupling a gap in r²SCAN is usually too narrow, so it needn't be nearer the real one than the gap without."], "caution": "Some of these results are doubtful; see the notes after them.", "structure": {"cell": {"a": 4.263, "b": 11.713, "c": 7.278, "beta": 91.02}, "sites": [["Bi", "4e", 0.1609, 0.1149, 0.3695], ["B", "4e", 0.2, 0.0926, 0.8687], ["B", "4e", 0.3105, 0.6253, 0.4348], ["B", "4e", 0.319, 0.6614, 0.7941], ["O", "4e", 0.1481, 0.6266, 0.6173], ["O", "4e", 0.1929, 0.5296, 0.3215], ["O", "4e", 0.2117, 0.7223, 0.3246], ["O", "4e", 0.2288, 0.5795, 0.9389], ["O", "4e", 0.3441, 0.1581, 0.7258], ["O", "4e", 0.3559, 0.1162, 0.0411]], "relaxed_in": "r²SCAN", "starting_structure": "a calculated one from the Materials Project"}, "values": {"host_band_gap_eV": 4.93, "stable_charges": null, "transition_levels": [{"charges": "+3/+1", "above_valence_band_eV": 0.86, "below_conduction_band_eV": 4.07}, {"charges": "+1/-3", "above_valence_band_eV": null, "below_conduction_band_eV": null}]}, "ground_state": {"method": "r²SCAN", "program": "our DFT code", "energy_above_hull_meV_per_atom": 0, "magnetic_order": "none"}, "notes_on_the_results": {"notes": ["Charges from +3 to −3 were calculated, in a supercell of 120 atoms whose images lie 8.5 Å apart. There, at one mean-value k-point, away from Γ, VASP relaxed 57 defect structures with PBEsol, and then, with r²SCAN, the best at each charge that the defect held. A relaxation stops, often at its first step in the second functional, once it is predicted to gain under 4 meV more in the first or 8 meV in the second, and that gain is counted. One that runs out of steps may have up to 50 meV left. The size correction (after Kumagai and Oba) uses a static permittivity of 11 to 26 by axis. Of three sites it is on the one that is lowest at a charge of −3, by 0.05 and 0.24 eV in PBEsol. Its other charges were started only there, and on another site its levels may differ.", "VASP then ran HSE06 on seven of the defect's structures and on the perfect cell, with the atoms held. Those are the states that were stable in r²SCAN or might become so, and the hybrid hasn't tested any other charge. The valence-band top is the perfect cell's highest level, moved by r²SCAN's step from its k-point to the true top, and the gap of 4.9 eV is HSE06's by our DFT code. These values leave out spin–orbit coupling, which narrows the ground state's gap by 0.54 eV.", "The study in r²SCAN has these doubts. The closed shell at a charge of −1 came out unstable beside a stable open one, from whose structure it wasn't started. So a lower form or spin of it may have been missed, and its energy and levels aren't settled. The hybrid ran only on its structures, so a level beside a charge of −1 isn't settled here either.", "A hybrid can put a charge's structures and spins in another order than r²SCAN does, and tends to favour bonds between anions. So any other one that r²SCAN had relaxed was to be repeated too, if by r²SCAN's differences of energy it would come within 0.2 eV of being stable in HSE06, or within 0.8 eV where it has more such bonds than r²SCAN's choice. That added one run, at a charge of +1. For the charge of +1, another structure lies 0.02 eV below the first one that HSE06 ran, and takes its place. r²SCAN had put it about as low as its own choice.", "As the Fermi level rises through the gap, the defect's charge seems to go from +3 to +1, then −3. (+3/+1) lies 0.86 eV above the valence-band top and 4.07 eV below the conduction-band bottom. It takes more than one electron at once (negative U), and there the charge +2 lies 0.21 eV higher. (+1/−3) isn't settled, and came out 1.59 eV above the valence-band top and 3.35 eV below the conduction-band bottom. It takes more than one electron at once (negative U), and there the charge 0 lies 0.00 eV higher, −1 lies 0.14 eV higher and −2 lies 0.15 eV higher.", "Counting from the valence-band top, the study from r²SCAN's energies, in the same gap, has (+3/+1) at 0.77 eV; (+1/0) at 1.48 eV; (0/−3) at 1.58 eV. Not all of that study's levels are settled.", "At a charge of −3, its 4 nearest O (at first 1.45 to 1.52 Å away) move by 0.1 to 0.4 Å outwards. At a charge of +1, one O atom nearby moves 1.4 Å, into the empty site, and then has 2 O at 1.41 to 1.47 Å. At a charge of +3, one O atom nearby moves 1.3 Å, into the empty site, and then has 2 O at 1.39 to 1.43 Å, while one other O atom moves 1.0 Å towards the site, and 4 atoms have between them formed 3 O–O bonds of 1.39 to 1.44 Å.", "At a charge of +3, HSE06 leaves a force of 1.2 eV/Å, net of any in the perfect cell, on an atom, so that state might gain up to some tenths of an eV by relaxing.", "Another form of this crystal is 4 meV per atom lower, so this one may be unstable to a distortion that this supercell can't hold.", "The remaining notes are on the crystal's structure and ground state.", "Without spin–orbit coupling, a wide gap in r²SCAN of an oxide of Bi is typically within about 10% of the measured edge of absorption."], "on_the_method": {"known_error": "This sort of defect wasn't checked systematically, but donors' levels deeper than 0.1 eV were 0.3 eV from measured ones on average, and anion vacancies' 0.5 eV."}}, "run_times": {"this_property": ["Our DFT code, r²SCAN single point (40 atoms, 24 k-points): 19 s on 4 vCPUs (AMD EPYC).", "Our DFT code, HSE06 single point with band energies (40 atoms, 20 k-points, bands at 4 k-points): 2.9 min on 16 vCPUs (AMD EPYC).", "Our DFT code, r²SCAN single point with band energies (40 atoms, 56 k-points, bands at 4 k-points): 15 s on 16 vCPUs (AMD EPYC).", "Our DFT code, r²SCAN DFPT Γ-point phonons, permittivity and Born charges with their ground state (40 atoms, 24 k-points, further k-points of its own for the field's response): 87 s on 16 vCPUs (AMD EPYC).", "pydefect, finite-size charge corrections, 71 runs: 2 to 5 s each on 4 vCPUs, summing to 3.5 min.", "Its runs, timed or not, include those on the perfect crystal, and the semilocal search for the defect's structures."]}}